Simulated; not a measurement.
{"title": "H• breaking the last Ge–Si back bond of (*Si)GeF₃, from the Ge side, on Si₀.₅Ge₀.₅(100)-(2×1), with one F on each dimer atom (after 2 F₂), at site 3", "sort": "a radical's attack on the last back bond", "process": "chemical etching, by neutral molecules or atoms in a vacuum, with no ions, light or solvent", "equation": "(*Si)GeF₃ + H(g) → *Si• + GeHF₃(g)", "notation": "A star marks an atom that is bound to the rest of the solid, a dot a dangling bond, and (g) one molecule or atom in the gas.", "surface": "Si₀.₅Ge₀.₅(100)-(2×1), with one F on each dimer atom. It was made from the H-ended face, with F in place of each H. The surface had already been through (*Si)₂(*SiF)GeF + F₂(g) → (*Si)₂GeF₂ + *SiF₂. Then came (*Si)₂GeF₂ + F₂(g) → (*Si)GeF₃ + *SiF. Each earlier step gave the lowest such product that a search found, whatever its barrier.", "molecules": ["H, hydrogen atom"], "series": [{"series": "A radical breaks one of a surface atom's bonds (the surface: Si₀.₅Ge₀.₅(100)-(2×1), with one F on each dimer atom; the site: 3; the bond: to *Si (a back bond); the atom's end groups: F₃; the atom's bonds to the solid: 1; the atom that the radical attacks: the reacting one; the earlier steps: 2 × F₂)", "what_changes": "the etchant", "here": "H"}, {"series": "A radical breaks one of a surface atom's bonds (the etchant: H; the atom's end groups: F₃; the atom's bonds to the solid: 1; the atom that the radical attacks: the reacting one; the earlier steps: 2 × F₂; the kind of bond: one to the solid)", "what_changes": "the surface and its site", "here": "Si₀.₅Ge₀.₅(100)-(2×1), with one F on each dimer atom; site 3; (*Si)GeF₃; bond to *Si (a back bond)"}, {"series": "A radical breaks one of a surface atom's bonds (the etchant: H; the surface: Si₀.₅Ge₀.₅(100)-(2×1), with one F on each dimer atom; the site: 3; the atom's end groups at first: F; the atom that the radical attacks: the reacting one; the kind of bond: one to the solid; the earlier steps' gas: F₂)", "what_changes": "the number of earlier steps on that atom, and where an atom has unlike bonds the one that breaks", "here": "2, (*Si)GeF₃, bond to *Si (a back bond)"}, {"series": "A radical breaks one of a surface atom's bonds (the etchant: H; the surface: Si₀.₅Ge₀.₅(100)-(2×1), with one X on each dimer atom; the site: atom 50, (*Si)GeX₃; the bond: to *Si (a back bond); the atom's end groups: X₃; the atom's bonds to the solid: 1; the atom that the radical attacks: the reacting one; the earlier steps: 2 × X₂)", "what_changes": "the halogen X", "here": "F"}], "method": {"slab": "The slab was cut from the bulk crystal, with 7 atomic layers and an H-capped back. The lowest 2 layers and their H are held. For this record DFT relaxed all but the 32 held atoms of the slab's 84 (Ge₂₈Si₂₈H₁₆F₁₂), in a periodic cell of 11.07 by 11.07 Å at 90° (1.22 nm²) that is 25 Å high.", "dft": "Plane-wave PAW DFT, with a cutoff of 570 eV (around which the plane waves fade out), a 2×2 mesh of k-points shifted from Γ by 0.5 and 0.5 of a step, Gaussian smearing of 0.01 eV and a dipole correction. Each gas is one molecule in a box, at the same cutoff. Structures were converged on r²SCAN+rVV10's own forces, to 0.03 eV/Å unless a doubt says otherwise, by our optimiser, in which a learned potential only chooses the next point. Each energy is then a single point with a search for lower electronic states, magnetic ones included. The values in HSE06-D3(BJ), rev-vdW-DF2, RPBE and ωB97M-V are such single points on r²SCAN+rVV10's structures, and not those methods' own minima or saddles. RPBE has no dispersion term, so can put a state that dispersion binds, as it does a large adsorbed molecule, far too high.", "search": "Paths were searched with the potential PET-MAD (PET-MAD-S 1.6, learned from r²SCAN without spin), with D3(BJ) added. From 1 choice of reacting atoms it relaxed 80 poses with the bonds half made, tried to climb from 1 of them to saddles, and drove the bonds from 26 other starts, and found 0 paths. One of the lowest paths was then tried in DFT. A path, or another reaction altogether, may exist. Beside those counts, a second search from 22 new starts, with another learned potential, offered DFT one further path. Paths that begin after some other reaction were refused. The lowest product was also sought by a second search, from new starts. In a further try DFT led the etchant to the bond along 5 open lines, which PET-MAD had helped to choose. On a line, one of the etchant's atoms was held near points 0.2 Å apart while the rest relaxed roughly, and was then let go. Saddles were sought freely from the humps of any line that ended as asked. Of 5 starts, 4 gave the step's new bonds with no other change, and 1 took the etchant to another atom or bond. That gave no whole path that could be used.", "zero_point_terms": "They are harmonic, from the vibrations of 9 atoms at and around the reacting bonds, with all the others held.", "warnings": "The optimiser's points go through the program's interface for dynamics, which can warn of a trajectory's energy whenever the search jumps to an unrelated structure. A real change of electronic state at a given structure shows against its single point, and is then listed as a doubt."}, "known_errors": ["For five abstractions of H from silanes and germane by H or Br atoms in the gas, whose measured activation energies are 0.03 to 0.22 eV, r²SCAN+rVV10 and HSE06-D3(BJ) gave no barrier, and CCSD(T) on r²SCAN+rVV10's paths was 67% too low, so all missed our mark. The highest step of one atom's removal didn't predict the measured activation energies of eight whole etches of Si and SiO₂, and missed our mark. Three of those, all by halogens or their atoms, had a stage for which no path to a stable product was found, and the other five were off by 0.8 eV on average (about 80%).", "In a random 44 steps with a whole barrier, a harder search from another seed moved that by a mean 0.04 eV (3%), and lowered no highest saddle by over 0.05 eV, but in two it found only a barrier 0.3 or 0.5 eV (5 or 48%) higher. Of eight with a partial or stray path, it lowered one by 1.05 eV (75% of those barriers' mean). Of 11 with no barrier, it gave a saddle in one. ", "Energies are electronic ones, extrapolated to no smearing, with no zero-point, thermal or entropy terms and no spin–orbit coupling. They hold for this slab and coverage, and the slab's size wasn't varied for this case.", "A surface that earlier steps prepared may not be in its lowest form. ", "So the lack of a path doesn't show that this step is hard.", "The earlier steps leave the group in a pit, where its neighbours' new atoms can press on it, and its leaving relieves that strain. "], "doubts": ["Semilocal DFT spreads an unpaired electron too widely, which usually lowers a radical's barriers, and can remove them.", "The alloy is one random arrangement, with each layer half Ge and every dimer Si–Ge, whereas Ge gathers at a real face."], "reacting_bonds": {"mechanism_searched": "The radical binds to the reacting Ge atom, and the bond parts. An attack on the bond's other atom is another step.", "where_the_product's_search_began": "directly", "bonds_to_form": ["Ge50–H85"], "bonds_to_break": ["Ge50–Si42"]}, "outcome": "No path for this step was found, so the barrier is unknown. The search ended thus: “It reacted in another way first.” The product is the lowest that a separate search with the potential found, relaxed by DFT. One line along which DFT led the etchant ended with the step's bonds made and parted, but only after the etchant had bound to another atom and been led on from there.", "values": [{"quantity": "barrier", "definition": "No path was found.", "eV": null}, {"quantity": "adsorption energy", "definition": "The energy of the adsorbed complex less that of the reactants apart. It's negative where the gas binds, before it reacts. Only places near the reacting sites were searched.", "eV": {"r²SCAN+rVV10": -0.04, "HSE06-D3(BJ)": -0.02, "rev-vdW-DF2": -0.04, "RPBE": 0.03}, "agreement": "The slab's 3 methods with dispersion agree on the sign, and span 0.02 eV.", "zero_point_term_to_add_eV": {"r²SCAN+rVV10": 0.02}}, {"quantity": "reaction energy", "definition": "The energy of the products apart less that of the reactants apart. It's negative where the step releases energy.", "eV": {"r²SCAN+rVV10": -1.15, "HSE06-D3(BJ)": -1.24, "rev-vdW-DF2": -1.43, "RPBE": -2.29}, "agreement": "The slab's 3 methods with dispersion agree on the sign, and span 0.28 eV, or 24% of r²SCAN+rVV10's value. RPBE, without dispersion, has the same sign as r²SCAN+rVV10.", "zero_point_term_to_add_eV": {"r²SCAN+rVV10": 0.18}}], "states": {"about": "All of these are r²SCAN+rVV10's, unless a key names another method. An atom's number is its place in the cell, and a bonded neighbour is any atom within about 1.3 times the sum of the covalent radii, which at a saddle can be a mere contact. Energies count from the surface before the step, with any arriving gas far away. Stiff vibrations are the harmonic ones above 1300 cm⁻¹, of the atoms around the reacting bonds alone. Bader's charges are left out where their basins were doubtful, and on a slab with covalent bonds between like atoms, where their signs can mislead. Löwdin's are on another scale, and are too positive by the electrons that their orbitals miss, as their mean shows. Atoms' moments are Hirshfeld's. A slab's gap and edges are those of the whole thin slab at its k-points, surface states and underside included, so they aren't the material's own. Those points omit Γ, so they can overstate even the slab's gap, and serve only to compare states. Where a molecule has no bound empty level, its LUMO is a state of its box. The dipole is the whole cell's, and is positive where its positive end is on top.", "in_order": [{"state": "the surface before the step", "is": "a minimum", "lengths_Å": {"Ge50–Si42": 2.38}, "bonded_neighbours_Å": {"Si42": "Si49 2.35, Si34 2.37, Si37 2.37, Ge50 2.38", "Ge50": "F74 1.70, F83 1.74, F81 1.75, Si42 2.38"}, "loewdin_charges_e": {"Si42": -0.05, "Ge50": 1.48, "mean of all atoms": 0.04}, "gap_eV": {"r²SCAN+rVV10": 1.54, "HSE06-D3(BJ)": 1.96}, "band_edges_from_the_vacuum_eV": {"r²SCAN+rVV10": {"highest_filled": -7.15, "lowest_empty": -5.61}, "HSE06-D3(BJ)": {"highest_filled": -7.51, "lowest_empty": -5.55}}, "dipole_e_Å": -1.47}, {"state": "the arriving gas", "is": "an atom of H", "bonded_neighbours_Å": {"H85": "none"}, "loewdin_charges_e": {"H85": 0.0, "mean of all atoms": 0.0}, "moments_muB": {"molecule": 1.0, "H85": 1.0}}, {"state": "the adsorbed complex", "is": "a minimum off the path, the lowest that was found with the gas whole, which may lie at another site", "energy_eV": -0.04, "lengths_Å": {"H85–F83": 2.8, "H85–F75": 2.99}, "bonded_neighbours_Å": {"F75": "Si51 1.59", "F83": "Ge50 1.74", "H85": "none"}, "loewdin_charges_e": {"F75": -0.43, "F83": -0.47, "H85": 0.0, "mean of all atoms": 0.04}, "moments_muB": {"cell": 1.0, "H85": 0.95}, "gap_eV": {"r²SCAN+rVV10": 1.54, "HSE06-D3(BJ)": 1.96}, "dipole_e_Å": -1.48}, {"state": "the surface after the step", "is": "a minimum", "bonded_neighbours_Å": {"Si42": "Si49 2.33, Si37 2.33, Si34 2.35"}, "loewdin_charges_e": {"Si42": 0.03, "mean of all atoms": 0.04}, "moments_muB": {"cell": 1.0, "Si42": 0.54}, "gap_eV": {"r²SCAN+rVV10": 0.93, "HSE06-D3(BJ)": 1.27}, "band_edges_from_the_vacuum_eV": {"r²SCAN+rVV10": {"highest_filled": -6.72, "lowest_empty": -5.79}, "HSE06-D3(BJ)": {"highest_filled": -7.0, "lowest_empty": -5.73}}, "dipole_e_Å": -1.26}, {"state": "the leaving gas", "is": "a molecule of GeHF₃", "lengths_Å": {"Ge50–H85": 1.5}, "stiff_vibrations_per_cm": [2252], "bonded_neighbours_Å": {"Ge50": "H85 1.50, F83 1.70, F81 1.70, F74 1.70", "H85": "Ge50 1.50"}, "loewdin_charges_e": {"Ge50": 1.72, "H85": -0.04, "mean of all atoms": 0.05}, "homo_lumo_gap_eV": {"r²SCAN+rVV10": 8.68, "HSE06-D3(BJ)": 9.79}}]}, "structures": {"about": "Positions in Å of the reacting groups and the atoms that hold them, with the vacuum along +z. The minima and saddles are r²SCAN+rVV10's. The slab is periodic in its plane, so two bonded atoms may be printed a cell apart.", "the surface before the step": "Si34 5.45 8.28 12.58; Si37 8.35 5.62 12.47; Si42 6.79 6.77 13.83; Si49 5.95 4.98 15.10; Ge50 7.04 8.16 15.75; F74 7.89 7.82 17.18; F81 7.32 9.86 15.45; F83 5.37 8.29 16.21", "the surface after the step": "Si34 5.53 8.30 12.60; Si37 8.31 5.57 12.41; Si42 6.89 6.81 13.79; Si49 6.05 5.10 15.14"}, "run_times": ["r²SCAN+rVV10 relaxation, with the learned potential PET-MAD choosing the steps, 12 runs (80 to 85 atoms): 42 to 365 s each on 16 vCPUs (AMD EPYC, Intel Xeon, Intel Xeon 6975P-C).", "r²SCAN+rVV10 single point, with a search for lower electronic states, 14 runs (80 to 85 atoms): 64 to 332 s each on 16 vCPUs (AMD EPYC, Intel Xeon, Intel Xeon 6975P-C).", "search for the lowest product with the learned potential PET-MAD and D3(BJ), 3 runs (82 to 85 atoms): 64 to 259 s each on 16 vCPUs (AMD EPYC).", "r²SCAN+rVV10 relaxation of a molecule in the DFT code, with the learned potential PET-MAD choosing the steps, 4 runs (1 to 5 atoms): 16 to 28 s each on 8 vCPUs (AMD EPYC).", "r²SCAN+rVV10 single point of a molecule in the DFT code, with a search for lower electronic states, 4 runs (1 to 5 atoms): 18 to 34 s each on 8 vCPUs (AMD EPYC, Intel Xeon).", "relaxations with the learned potential PET-MAD and D3(BJ) (84 atoms): 215 s on 8 vCPUs (AMD EPYC).", "search for the step's paths with the learned potential PET-MAD and D3(BJ), 2 runs (85 atoms): 2,532 to 3,279 s each on 16 vCPUs (AMD EPYC).", "starts for a second search with the learned potential PET-MAD and D3(BJ), 2 runs (85 atoms): 101 to 206 s each on 8 vCPUs (AMD EPYC).", "searches for saddles and their ends with a learned potential, and not DFT, 2 runs (85 atoms): 45 to 85 s each on one shared H100.", "single points on a second search's paths with the learned potential PET-MAD and D3(BJ) (85 atoms): 35 s on 4 vCPUs (Intel Xeon).", "r²SCAN+rVV10 search for saddles and their ends in the DFT code, with the learned potential PET-MAD choosing the steps, 2 runs (85 atoms): 2,205 to 6,845 s each on 16 vCPUs (AMD EPYC, Intel Xeon).", "first guesses at the step's saddles with the learned potential PET-MAD and D3(BJ) (85 atoms): 176 s on 16 vCPUs (Intel Xeon).", "relaxations with a learned potential, and not DFT (80 atoms): 7 s on one shared H100.", "checks of the proposed structures with the learned potential PET-MAD and D3(BJ) (85 atoms): 43 s on 8 vCPUs (AMD EPYC).", "rev-vdW-DF2 single point of a molecule in the DFT code, with a search for lower electronic states, 2 runs (1 to 5 atoms): 14 to 22 s each on 8 vCPUs (AMD EPYC).", "RPBE single point of a molecule in the DFT code, with a search for lower electronic states, 2 runs (1 to 5 atoms): 9 to 16 s each on 8 vCPUs (AMD EPYC).", "HSE06-D3(BJ) single point of a molecule in the DFT code, with a search for lower electronic states, 2 runs (1 to 5 atoms): 10 to 28 s each on 8 vCPUs (AMD EPYC).", "rev-vdW-DF2 single point, with a search for lower electronic states, 4 runs (80 to 85 atoms): 70 to 215 s each on 16 vCPUs (AMD EPYC, Intel Xeon).", "RPBE single point, with a search for lower electronic states, 4 runs (80 to 85 atoms): 62 to 359 s each on 16 vCPUs (AMD EPYC, Intel Xeon).", "HSE06-D3(BJ) single point, with a search for lower electronic states (84 atoms): 19 s on one H200.", "HSE06-D3(BJ) single point, with a search for lower electronic states, 3 runs (80 to 85 atoms): 623 to 1,492 s each on 16 vCPUs (AMD EPYC, AMD EPYC 9755, Intel Xeon).", "r²SCAN+rVV10 force constants by finite differences in the DFT code, 5 runs (80 to 85 atoms): 509 to 7,159 s each on 16 vCPUs (AMD EPYC, AMD EPYC 9755, Intel Xeon).", "r²SCAN+rVV10 force constants by finite differences in the DFT code, 2 runs (1 to 5 atoms): 32 to 317 s each on 8 vCPUs (AMD EPYC, Intel Xeon).", "ωB97M-V single point, with a search for lower electronic states, 2 runs (85 atoms): 3,004 to 4,096 s each on 16 vCPUs (Intel Xeon, Intel Xeon 6975P-C).", "ωB97M-V single point of a molecule in the DFT code, with a search for lower electronic states (1 atoms): 30 s on 8 vCPUs (AMD EPYC).", "ωB97M-V single point, with a search for lower electronic states (84 atoms): 52 s on one H200.", "search for open lines to the bond with the learned potential PET-MAD and D3(BJ) (85 atoms): 398 s on 16 vCPUs (AMD EPYC).", "r²SCAN+rVV10 search for a direct attack in the DFT code, with the learned potential PET-MAD choosing the steps, 5 runs (85 atoms): 1,754 to 10,610 s each on 16 vCPUs (AMD EPYC, Intel Xeon)."]}